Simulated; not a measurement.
{"formula": "BaLaAuTe3", "space_group": "Cmcm", "property": "effective masses", "method": {"name": "r²SCAN+rVV10 without spin–orbit coupling or phonons, as the bare bands' conductivity masses, averaged over each edge's carriers at 300 K", "program": "The DFT code and BoltzTraP2 26.3.1", "known_error": "In our tests against HSE06 with spin–orbit coupling, r²SCAN's mean masses were 8% off for the electrons of 12 semiconductors and 13% off for the holes of nine, which were mostly too light."}, "notes": ["A carrier's mass is the harmonic mean over directions.", "The distance to the next band is the least at one k-point, among the states within 0.1 eV of the edge.", "Spin–orbit coupling on its heavy atoms can change the masses markedly.", "Coordinates of k are in the reciprocal axes of the conventional cell.", "The remaining notes are on the crystal's structure and ground state.", "Without spin–orbit coupling, a narrow gap in r²SCAN+rVV10 of a compound of Sb, Te, Hg or Tl can be too wide as well as too narrow.", "With spin–orbit coupling a gap in r²SCAN+rVV10 is usually too narrow, so it needn't be nearer the real one than the gap without."], "values": {"electron_mass_mₑ": 0.78, "electron_masses_by_direction_mₑ": {"along a": 0.44, "along c": 1.1, "along b": 1.5}, "electron_density_of_states_mass_mₑ": 1.1, "effective_density_of_conduction_states_at_300_K_per_cm3": 3e+19, "conduction_bottom_at": "near k = (0, 0.82, 0)", "distance_to_the_next_conduction_band_eV": 0.07, "hole_mass_mₑ": 0.47, "hole_masses_by_direction_mₑ": {"along a": 0.24, "along b": 0.87, "along c": 0.93}, "hole_density_of_states_mass_mₑ": 0.53, "effective_density_of_valence_states_at_300_K_per_cm3": 9.8e+18, "valence_top_at": "Γ", "distance_to_the_next_valence_band_eV": 0.05}, "structure": {"cell": {"a": 4.558, "b": 15.025, "c": 11.762}, "sites": [["Ba", "4c", 0, 0.2461, 0.25], ["La", "4a", 0, 0, 0], ["Au", "4c", 0, 0.5333, 0.25], ["Te", "4c", 0, 0.92, 0.25], ["Te", "8f", 0, 0.3553, 0.5614]], "relaxed_in": "r²SCAN+rVV10", "starting_structure": "a calculated one from the Alexandria database"}, "ground_state": {"method": "r²SCAN+rVV10", "program": "dft", "energy_above_hull_meV_per_atom": 0, "magnetic_order": "none"}, "run_times": {"this_property": ["r²SCAN+rVV10 single point with band energies, 6 runs (12 atoms, 24 k-points): from 10 s (bands at 34 k-points) to 33 s (bands at 320 k-points) on 16 vCPUs (AMD EPYC), summing to 2.3 min.", "BoltzTraP2, band interpolation and Boltzmann transport (12 atoms, 7 bands, 527 irreducible k-points): 9 s on 4 vCPUs (AMD EPYC).", "Together these used 37 vCPU-minutes."]}}